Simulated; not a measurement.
{"formula": "C4H5LiO2", "space_group": "C2/c", "property": "spin–orbit splittings at the band edges", "method": {"name": "r²SCAN with spin–orbit coupling", "program": "dft", "known_error": "In our tests on 11 semiconductors with no atom heavier than tellurium, r²SCAN's split-off energies were typically 5% under the measured ones (in Carrier and Wei, arXiv:cond-mat/0403409), while its gaps are usually too narrow, and its spin splittings have had only one test against measurement (Sakano et al., arXiv:1205.3005)."}, "notes": ["The bands, and so the gap, were made self-consistent with spin–orbit coupling, with no atom moved.", "The crystal has an inversion, which with time reversal keeps every level twofold, so no band's spins are split.", "Coordinates of k are in the reciprocal axes of the conventional cell.", "The remaining notes are on the crystal's structure and ground state.", "The gap in r²SCAN+rVV10 is typically 20 to 30% too narrow, by our tests."], "structure": {"cell": {"a": 21.005, "b": 5.039, "c": 8.522, "beta": 104.27}, "sites": [["Li", "8f", 0.2459, 0.1477, 0.1474], ["H", "8f", 0.0055, 0.2856, 0.1081], ["H", "8f", 0.0564, 0.0002, 0.1263], ["H", "8f", 0.0678, 0.2726, 0.0041], ["H", "8f", 0.1079, 0.4445, 0.7551], ["H", "8f", 0.1359, -0.0057, 0.3925], ["C", "8f", 0.0557, 0.2162, 0.1173], ["C", "8f", 0.1025, 0.3406, 0.2569], ["C", "8f", 0.1386, 0.2088, 0.3841], ["C", "8f", 0.1839, 0.3442, 0.5214], ["O", "8f", 0.1966, 0.4125, 0.0088], ["O", "8f", 0.2082, 0.2066, 0.6466]], "relaxed_in": "r²SCAN+rVV10", "starting_structure": "a measured one from the Crystallography Open Database"}, "values": {"r²SCAN_gap_without_the_coupling_eV": 4.06, "r²SCAN_gap_with_the_coupling_eV": 4.06, "valence_top_at": "zone-boundary point k = (1, 0, 0)", "conduction_bottom_at": "zone-boundary point k = (0.5, 0.5, −0.5)", "valence_spin_splitting_meV": 0, "valence_spin_splitting_coefficient_α_eV_Å": 0, "conduction_spin_splitting_meV": 0, "conduction_spin_splitting_coefficient_α_eV_Å": 0}, "ground_state": {"method": "r²SCAN+rVV10", "program": "dft", "energy_above_hull_meV_per_atom": 129, "magnetic_order": "none"}, "notes_on_the_results": {"notes": ["Without the coupling, neither edge is a threefold level that lies clear of the other bands, so no split-off energy is given.", "The remaining notes are on the crystal's structure and ground state.", "Its volume ends 8% smaller than in the measured structure from which it began. The calculation leaves out thermal and zero-point expansion."]}, "run_times": {"this_property": ["r²SCAN single point, 2 runs (48 atoms): 9 s (24 k-points) and 14 s (96 k-points) on 16 vCPUs (AMD EPYC).", "r²SCAN single point with band energies, 3 runs (48 atoms, 24 k-points): from 9 s (bands at 26 k-points) to 16 s (bands at 61 k-points) on 16 vCPUs (AMD EPYC), summing to 39 s.", "r²SCAN+SOC single point with band energies (48 atoms, 24 k-points, with a search for the band edges over many further k-points): 17 s on 16 vCPUs (AMD EPYC).", "Together these used 21 vCPU-minutes."]}}